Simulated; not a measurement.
{"formula": "GaP3O9", "space_group": "Cc", "property": "orbital make-up of the electronic states", "method": {"name": "r²SCAN, with Löwdin's projections of the states", "program": "our DFT code", "known_error": "In our tests on 61 crystals, our DFT code and VASP agreed within 0.05 eV on a centre and 1 point on a share nine times in ten, but another choice of orbitals often changes a share by 10 to 60% of itself, and typically moves a centre by 0.1 eV, or by 0.3 for an early metal's d and 0.7 for a metal's p."}, "notes": ["Our DFT code projects the states on free atoms' orbitals, made orthogonal by Löwdin's method, and our own script averages over energy, so counts and shares are approximate.", "A shell's centre is the mean energy of the middle 80% of its filled states, over all its element's atoms, and its marks are the means around their 10% and 90% points. Its count includes its share of the bonds, so a formally empty shell has one too.", "Energies are from the valence-band top, and states are counted down to −12 eV, or −17 for Ga 4s. A shell may have gaps between its marks, so its centre is a mean and needn't be a level. Weight in a distant band can pull a mark far out, and the centre too.", "The shares of the highest filled and the lowest empty state are means over any states that are degenerate with them. Those within 0.3 eV can differ, since a flatter band nearby can outweigh that state.", "The remaining notes are on the crystal's structure and ground state.", "The gap in r²SCAN is typically 20 to 30% too narrow, by our tests."], "caution": "Some of these results are doubtful; see the notes after them.", "values": {"filled_shells": {"Ga 4s": {"electrons_per_atom": 0.5, "centre_eV": -7.55, "lower_mark_eV": -9.2, "upper_mark_eV": -4.8}, "Ga 4p": {"electrons_per_atom": 0.8, "centre_eV": -5.33, "lower_mark_eV": -6.9, "upper_mark_eV": -2.5}, "P 3p": {"electrons_per_atom": 1.1, "centre_eV": -5.83, "lower_mark_eV": -10.1, "upper_mark_eV": -1.9}, "O 2p": {"electrons_per_atom": 5.0, "centre_eV": -2.9, "lower_mark_eV": -7.6, "upper_mark_eV": -0.5}}, "shares_within_0.3_eV_of_the_valence_band_top_percent": {"O 2p": 97, "P 3p": 1, "the rest": 2}, "shares_within_0.3_eV_of_the_conduction_band_bottom_percent": {"Ga 4s": 31, "O 2p": 8, "P 3p": 2, "Ga 4p": 2, "the rest": 56}, "shares_of_the_highest_filled_state_percent": {"O 2p": 97, "P 3p": 1, "the rest": 2}, "shares_of_the_lowest_empty_state_percent": {"Ga 4s": 32, "O 2p": 7, "P 3p": 1, "the rest": 60}}, "structure": {"cell": {"a": 13.024, "b": 18.955, "c": 9.331, "beta": 126.84}, "sites": [["Ga", "4a", 0, 0.0791, 0], ["Ga", "4a", 0.0023, 0.411, 0.0039], ["Ga", "4a", 0.4806, 0.2561, 0.9679], ["P", "4a", 0.1256, 0.1951, 0.3029], ["P", "4a", 0.1276, 0.1362, 0.8103], ["P", "4a", 0.1428, 0.4729, 0.8371], ["P", "4a", 0.2249, 0.3532, 0.711], ["P", "4a", 0.2507, 0.3156, 0.2543], ["P", "4a", 0.2661, 0.0181, 0.7755], ["P", "4a", 0.3501, 0.1379, 0.6574], ["P", "4a", 0.3536, 0.1987, 0.1548], ["P", "4a", 0.3668, 0.469, 0.681], ["O", "4a", 0.0128, 0.2113, 0.3006], ["O", "4a", 0.0252, 0.1098, 0.8225], ["O", "4a", 0.0448, 0.4652, 0.8701], ["O", "4a", 0.0864, 0.169, 0.6386], ["O", "4a", 0.0961, 0.1626, 0.1364], ["O", "4a", 0.1256, 0.4684, 0.2191], ["O", "4a", 0.1291, 0.3057, 0.5634], ["O", "4a", 0.132, 0.3392, 0.0786], ["O", "4a", 0.1503, 0.4003, 0.761], ["O", "4a", 0.1537, 0.0187, 0.1186], ["O", "4a", 0.215, 0.2621, 0.3508], ["O", "4a", 0.2171, 0.1441, 0.4654], ["O", "4a", 0.2169, 0.1904, 0.9673], ["O", "4a", 0.2259, 0.0745, 0.8594], ["O", "4a", 0.2677, 0.4062, 0.6226], ["O", "4a", 0.2816, 0.476, 0.0242], ["O", "4a", 0.3347, 0.0615, 0.7096], ["O", "4a", 0.335, 0.2719, 0.2167], ["O", "4a", 0.3377, 0.3693, 0.3889], ["O", "4a", 0.3388, 0.3224, 0.8791], ["O", "4a", 0.3575, 0.1898, 0.783], ["O", "4a", 0.367, 0.0236, 0.4343], ["O", "4a", 0.3756, 0.1423, 0.2811], ["O", "4a", 0.4012, 0.4984, 0.8528], ["O", "4a", 0.4555, 0.21, 0.1304], ["O", "4a", 0.4575, 0.139, 0.6421], ["O", "4a", 0.4772, 0.4476, 0.6814]], "relaxed_in": "r²SCAN", "starting_structure": "a calculated one from the Materials Project"}, "ground_state": {"method": "r²SCAN", "program": "our DFT code", "energy_above_hull_meV_per_atom": 0, "magnetic_order": "none"}, "notes_on_the_results": {"notes": ["What a shell has below the lowest energy that is counted, as in the 2s bands of N, O and F, is left out, so its count can be short. That limit may run through a band here, so the marks and centres of P 3p may depend on it.", "The rest of the states lies in shells that aren't named, such as most elements' outer s, or in no orbital, as between the atoms. At the conduction-band bottom it is so large that the named shells are a poor description."]}, "run_times": {"this_property": ["Our DFT code, r²SCAN single point with density of states (78 atoms, 3×3×3 k-mesh, 7×7×7 k-mesh for the density of states): 20 min on 16 vCPUs (AMD EPYC)."]}}